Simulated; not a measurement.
{"formula": "Zr2CBi", "space_group": "R3m", "property": "Bader charges", "method": {"name": "r²SCAN, with Bader's analysis of the density", "program": "our DFT code", "known_error": "In our tests on over 100 crystals, our DFT code's and VASP's mean charges of an element differed by 0.01 e in the median, and by about 0.3 e at most, in perchlorates, where our DFT code's match a calculation with all the electrons."}, "notes": ["Sites are numbered by element in the order of the structure's list, and are given only where an element's atoms differ by 0.05 e or more.", "A Bader charge is not an oxidation state: in a salt it's usually smaller, and in an alloy it also counts how the atoms share the space.", "Our own script averages the atoms' charges, and gives any maximum of the density on a bond between two like atoms of a non-metal or metalloid to those atoms.", "Electrons between the atoms, as in an electride, count as an atom's unless the density has a maximum there.", "The values leave out spin–orbit coupling."], "values": {"mean_charges_e": {"Zr": 1.58, "C": -2.23, "Bi": -0.93}, "charges_of_unlike_sites_e": {"Zr1": 1.53, "Zr2": 1.62}, "mean_basin_volumes_Å3": {"Zr": 14.6, "C": 15.5, "Bi": 30.4}}, "structure": {"cell": {"a": 3.46, "c": 21.733}, "sites": [["Zr", "3a", 0, 0, 0], ["Zr", "3a", 0, 0, 0.2218], ["C", "3a", 0, 0, 0.6096], ["Bi", "3a", 0, 0, 0.7785]], "relaxed_in": "r²SCAN", "starting_structure": "a calculated one from the Alexandria database"}, "ground_state": {"method": "r²SCAN", "program": "our DFT code", "energy_above_hull_meV_per_atom": 26, "magnetic_order": "none"}, "notes_on_the_results": {"notes": ["The remaining notes are on the crystal's structure and ground state.", "Another structure of this formula, one from Alexandria in space group P6_3/mmc, lies 24 meV per atom below the crystal."]}, "run_times": {"this_property": ["Our DFT code, r²SCAN single point with Bader charges (4 atoms, 3,200 k-points): 22 s on 4 vCPUs (AMD EPYC)."]}}